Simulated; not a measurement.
{"formula": "Li3PaPu2Te6", "space_group": "C2/m", "property": "electric field gradients and quadrupole couplings", "method": {"name": "r²SCAN+rVV10", "program": "dft", "known_error": "In our tests on 74 crystals, none a known magnet or with a U, 83 quadrupole couplings lay typically 10% from the measured ones, but small ones can be far off, and in four salts with nearly degenerate d orbitals Fe's Mössbauer splittings were mostly 1.6 to 3 times too large."}, "notes": ["The gradients are for atoms at rest. Vzz is the tensor's principal value of largest size. A coupling is the size of eQVzz/h, for the isotope's tabulated quadrupole moment Q (Stone, IAEA, INDC(NDS)-0833, 2021). A site's number counts its element's sites in the structure's order.", "Spin–orbit coupling is left out, which can move the gradients at and beside Pa, Pu and Te. In our tests it moved some heavy elements' by next to nothing, and Bi's in Bi₂Se₃ by over half.", "The gradients are those of the magnetic state, whose order, uneven filling of the orbitals or slight distortion can give a site a gradient or an asymmetry that the structure's symmetry forbids. Where it makes a site's atoms differ, the largest is given. An NQR line leaves out the hyperfine field of that order, which would split it.", "The remaining notes are on the crystal's structure and ground state.", "Few compounds of Pa have been made, so a missing competing phase is likelier than usual.", "A partly filled 5f shell has several states in r²SCAN, and a calculation can end in one that is up to 0.1 eV per atom above the lowest, with another gap and another ranking of the magnetic orders. In our tests, r²SCAN's volumes for metals with moments on uranium, plutonium or americium ran from 6% too small to 15% too large.", "r²SCAN+rVV10 can give a metal moments that are too large, or that the real one lacks, and can choose the wrong order."], "caution": "Some of these results are doubtful; see the notes after them.", "structure": {"cell": {"a": 7.681, "b": 13.265, "c": 7.461, "beta": 109.99}, "sites": [["Li", "2a", 0, 0, 0], ["Li", "4g", 0, 0.3343, 0], ["Pa", "2d", 0, 0.5, 0.5], ["Pu", "4h", 0, 0.1659, 0.5], ["Te", "4i", 0.2607, 0, 0.7591], ["Te", "8j", 0.2502, 0.3366, 0.7602]], "relaxed_in": "r²SCAN+rVV10", "starting_structure": "a calculated one from the Alexandria database"}, "values": {"sites": {"Li1": {"Vzz_1e21_V_per_m2": 0.02}, "Li2": {"Vzz_1e21_V_per_m2": -0.01}, "Pa": {"Vzz_1e21_V_per_m2": null}, "Pu": {"Vzz_1e21_V_per_m2": null}, "Te1": {"Vzz_1e21_V_per_m2": null}, "Te2": {"Vzz_1e21_V_per_m2": null}}}, "ground_state": {"method": "r²SCAN+rVV10", "program": "dft", "energy_above_hull_meV_per_atom": 25, "magnetic_order": "ferromagnetic"}, "notes_on_the_results": {"notes": ["In 10²¹ V/m², Vzz comes out as −2.15 (asymmetry 0.86) at Pa and +8.15 (asymmetry 0.01) at Pu. That isn't given as a value, since the f shell may be partly filled, and this calculation can't be relied on for which of its orbitals are filled.", "In 10²¹ V/m², Vzz comes out as −0.92 (asymmetry 0.29) at Te1 and +1.32 (asymmetry 0.44) at Te2. That isn't given as a value, since it changes much with the k-points.", "At Li1, a coarser mesh of k-points changes the gradient by 37%.", "At Li1 the asymmetry comes out as 0.07, with Vzz towards a neighbouring Te, and 7Li's coupling and highest NQR line as 0.023 and 0.012 MHz. Only Vzz is given as a value, and it shows only that the gradient is near zero, since in a metal so small a one may be mostly the k-mesh's noise.", "At Li2 the asymmetry comes out as 0.53, with Vzz towards a neighbouring Te, and 7Li's coupling and highest NQR line as 0.0099 and 0.0052 MHz. Only Vzz is given as a value, and it shows only that the gradient is near zero, since in a metal so small a one may be mostly the k-mesh's noise.", "Where the asymmetry is near 1, Vzz's sign and axis say little.", "The remaining notes are on the crystal's structure and ground state.", "The ground state's moments on protactinium and plutonium are the spins alone, without the orbital moments that spin–orbit coupling brings. The real moments on protactinium and plutonium, and their order, may be quite different, and in many such metals they vanish.", "The ground state's Fermi level lies less than 0.1 eV above a gap of about 0.3 eV, with 1 electron between them for every 12 atoms. DFT can miss strong correlation in the 5f bands of protactinium and plutonium, so the real states at the Fermi level may be quite different."]}, "run_times": {"this_property": ["r²SCAN+rVV10 single point with electric field gradients (12 atoms, 576 k-points, spin-polarised): 25 min on 32 vCPUs (Intel Xeon).", "r²SCAN+rVV10 single point with electric field gradients (12 atoms, 288 k-points, spin-polarised): 16 min on 16 vCPUs (Intel Xeon).", "r²SCAN+rVV10 single point with electric field gradients, with its SCF unconverged (12 atoms, 288 k-points, spin-polarised): 2.6 min on 16 vCPUs (AMD EPYC).", "Together these used 18 vCPU-hours."]}}